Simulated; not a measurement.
{"formula": "Bi3InSe6", "space_group": "Cmc2_1", "property": "large polarons", "method": {"name": "r²SCAN+rVV10, by Fröhlich's model and Feynman's solution of it, from the band masses, the Born charges and the vibrations at Γ, with the response to a field in r²SCAN", "program": "dft", "known_error": "In our tests on six simple semiconductors and halides, the electrons' coupling lay within 20% of the value that follows from measurements in five (listed by Devreese, arXiv:cond-mat/0004497) and was half of it in CuCl (whose measured phonon we took from memory), and holes, edges of d or f bands and compounds of Pb, Bi or Po weren't tested."}, "notes": ["Spin–orbit coupling is left out. Where an edge is made of the levels of Bi or In or Se, other than s levels, it can change that carrier's mass severalfold, and the other values change with the mass.", "Masses are in electron masses, at the polar phonons' energy from each band edge, and α is the Fröhlich coupling. The model leaves out short-range forces, which can trap a carrier whatever its α.", "Here k is in the reciprocal vectors of the cell that is given.", "The remaining notes are on the crystal's structure and ground state.", "Without spin–orbit coupling, the gap in r²SCAN+rVV10 of a compound of Pb, Bi or Po can be far wider than the real one, as it is in PbTe and Bi₂Te₃.", "With spin–orbit coupling a gap in r²SCAN+rVV10 is usually too narrow, so it needn't be nearer the real one than the gap without."], "caution": "Some of these results are doubtful; see the notes after them.", "values": {"electron_frohlich_coupling": null, "electron_polaron_binding_meV": null, "electron_polaron_mass_m_e": null, "hole_frohlich_coupling": null, "hole_polaron_binding_meV": null, "hole_polaron_mass_m_e": null, "mean_longitudinal_polar_phonon_meV": null}, "structure": {"cell": {"a": 11.509, "b": 14.255, "c": 6.956}, "sites": [["Bi", "4a", 0, 0.0972, 0], ["Bi", "8b", 0.1865, 0.3999, 0.098], ["In", "4a", 0, 0.3011, 0.6267], ["Se", "4a", 0, 0.2769, 0.2638], ["Se", "4a", 0, 0.4642, 0.793], ["Se", "8b", 0.1627, 0.0338, 0.2977], ["Se", "8b", 0.1721, 0.2281, 0.8206]], "relaxed_in": "r²SCAN+rVV10", "starting_structure": "a calculated one from the Alexandria database"}, "ground_state": {"method": "r²SCAN+rVV10", "program": "dft", "energy_above_hull_meV_per_atom": 68, "magnetic_order": "none"}, "notes_on_the_results": {"notes": ["A polar vibration is so soft that the coupling depends on small errors in the forces. The lowest polar one lies at 18 cm⁻¹, and its kinetic energy is 88% Bi and 10% Se. Adding (2.5 meV)² to the square of each vibration's energy changes the coupling by more than our limit of 8%.", "ε∞ is 14.72 and ε₀ is 131, and 1/ε∞ − 1/ε₀, as a mean over directions, is 0.0597. The longitudinal polar modes that screen most lie between 6 and 25 meV. One mean stands for them only roughly. Of all this, only ε∞ counts as a value.", "Electrons, at the zone-boundary point k = (0, 0, 0.5): the conductivity mass is 0.31, and α uses ⟨√m⟩² = 0.41, over 2 bands. Summed over the polar modes, α is 1.21, and with a mean phonon of 15 meV the length √(ħ/2mω) is 25.2 Å. The polaron is bound by 18.0 meV, and its mass is 0.40. With the band's anisotropy, the coupling is taken to add to the polaron's mass as α = 1.42 would in a round band. By direction and band, the masses run from about 0.19 to 7.4 or more, so one mass stands for them only roughly. None of these numbers for the electrons counts as a value, since they rest on that soft vibration, and since in r²SCAN+rVV10 another valley at a point near k = (0, 0, 0.16), or a flat stretch of the band, lies within 0.05 eV of their edge, and the model leaves that out.", "Holes, at a point near k = (0, 0.67, 0): the conductivity mass is 0.68, and α uses ⟨√m⟩² = 0.84, over 2 bands. Summed over the polar modes, α is 1.77, and with a mean phonon of 14 meV the length √(ħ/2mω) is 17.7 Å. The polaron is bound by 26.2 meV, and its mass is 1.1. With the band's anisotropy, the coupling is taken to add to the polaron's mass as α = 2.29 would in a round band. The bands' mixing, which is left out, would make the polaron heavier. By direction and band, the masses run from about 0.29 to 4.0 or more, so one mass stands for them only roughly. None of these numbers for the holes counts as a value, since they rest on that soft vibration, and since in r²SCAN+rVV10 another valley at a point near k = (0.31, 0.27, 0.2), or a flat stretch of the band, lies within 0.05 eV of their edge, and the model leaves that out.", "The lowest vibration at Γ, at 14 cm⁻¹, is too near zero to tell whether the crystal would distort.", "With so narrow a calculated gap, ε∞ and a light band's mass can be far off, and the polarons' values with them.", "The remaining notes are on the crystal's structure and ground state.", "Another structure of this formula, one from the Materials Project in space group R3m, lies 64 meV per atom below the crystal.", "The ground state's band edges weren't searched for again with spin–orbit coupling, so its gap with that may be too wide."]}, "run_times": {"this_property": ["r²SCAN+rVV10 finite-difference Γ-point phonons with their ground state, 2 runs (20 atoms): 12 min (48 k-points) and 1.8 h (180 k-points) on 16 vCPUs (Intel Xeon).", "r²SCAN DFPT permittivity and Born charges with their ground state (20 atoms, 48 k-points, 150-point k-mesh for the density and further k-points of its own for the field's response): 8.6 min on 16 vCPUs (Intel Xeon).", "r²SCAN+rVV10 single point with band energies, 7 runs (20 atoms, 16 k-points): from 8 s (bands at 11 k-points) to 46 s (bands at 99 k-points) on 16 vCPUs, summing to 1.9 min.", "r²SCAN+rVV10 single point with band energies (20 atoms, 16 k-points, bands at 1 k-point): 16 s on 4 vCPUs (AMD EPYC).", "Together these used 35 vCPU-hours."]}}